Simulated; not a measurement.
{"formula": "Y3Sb5O12", "space_group": "I-43m", "property": "lattice thermal conductivity", "of": {"temperature_K": 300}, "method": {"name": "the phonons' Boltzmann equation with three-phonon, four-phonon and isotope scattering, and wave-like tunnelling between branches, on forces from r²SCAN", "program": "The DFT code, phono3py 4.13 and FourPhonon 1.3, with our own scripts for the force constants and the isotopes' scattering", "known_error": "In our test of r²SCAN near 300 K on 7 crystals with such strongly damped phonons, it was typically a factor of 1.4 from the measured value, and mostly too low. Our tests used an earlier version of our scripts."}, "notes": ["The crystal is taken as perfectly ordered, and any mixing of its elements on one kind of site, as in a solid solution, would usually lower the conductivity, and greatly if their masses differ widely.", "The conductivity is a mean over directions, for the perfect lattice as it is at 0 K, whether or not that survives to this temperature.", "The force constants were fitted to the forces in 36 randomly displaced supercells, with Born charges found by perturbation theory with r²SCAN.", "The strongest bonds set the cubic forces' share, which says little of a loosely held atom.", "The carriers' medians are weighted by the heat that each mode carries, and that of the free path needn't be the product of the other two. These medians follow whichever modes still carry the heat, so more scattering can raise them.", "Branches are counted from the lowest at each wavevector.", "The phonons' mesh has 125 wavevectors, and a listed mode's share of the heat is that of all its equivalent wavevectors together. The modes nearest Γ also stand for the longer waves that the mesh misses, so their shares, and those of the lowest frequencies, depend on the mesh.", "Tunnelling between branches is in the conductivity, and is left out of the shares of the heat and of the medians.", "An element's sites are numbered in the order in which the structure lists them.", "Wavevectors q are in the reciprocal axes of the conventional cell.", "The values leave out spin–orbit coupling.", "The remaining notes are on the crystal's structure and ground state.", "The gap in r²SCAN is typically 20 to 30% too narrow, by our tests."], "caution": "Some of these results are doubtful; see the notes after them.", "structure": {"cell": {"a": 10.788}, "sites": [["Y", "12d", 0.25, 0.5, 0], ["Sb", "8c", 0.2424, 0.2424, 0.2424], ["Sb", "12e", 0.2825, 0, 0], ["O", "24g", 0.0999, 0.0999, 0.3968], ["O", "24g", 0.1394, 0.1394, 0.6606]], "relaxed_in": "r²SCAN", "starting_structure": "a calculated one from the Materials Project"}, "values": {"conductivity_W_per_m_K": null, "isotopically_pure_conductivity_W_per_m_K": null, "conductivity_in_100_nm_grains_W_per_m_K": 1.4, "frequency_below_which_heat_is_carried_in_100_nm_grains_cm-1": {"50%": 41, "90%": 228}, "percent_of_heat_by_the_lowest_three_branches_in_100_nm_grains": 77, "lattice_thermal_diffusivity_mm2_per_s": null, "isochoric_heat_capacity_MJ_per_m3_K": 2.13, "heat_carriers": null, "frequency_below_which_heat_is_carried_cm-1": {"50%": 39, "90%": 139}, "percent_of_heat_by_frequency_cm-1": {"0 to 50": 80, "50 to 100": 8, "100 to 150": 3, "150 to 200": 2, "200 to 250": 2, "250 to 300": 1, "over 300": 4}, "percent_of_heat_by_branch": {"1": 20, "2": 43, "3": 23, "4": 0, "5": 0, "6": 0, "7 to 120": 14}, "modes_that_carry_the_most_heat": [{"branch": 2, "at": "q = (1/5, 1/5, 0)", "equivalent_wavevectors": 12, "frequency_cm-1": 27, "speed_km_per_s": 2.9, "lifetime_ps": null, "percent_of_heat": null}, {"branch": 3, "at": "q = (1/5, 1/5, 0)", "equivalent_wavevectors": 12, "frequency_cm-1": 41, "speed_km_per_s": 4.3, "lifetime_ps": null, "percent_of_heat": null}, {"branch": 1, "at": "q = (1/5, 1/5, 0)", "equivalent_wavevectors": 12, "frequency_cm-1": 23, "speed_km_per_s": 2.6, "lifetime_ps": null, "percent_of_heat": null}, {"branch": 2, "at": "q = (2/5, 1/5, 1/5)", "equivalent_wavevectors": 24, "frequency_cm-1": 42, "speed_km_per_s": 2.2, "lifetime_ps": null, "percent_of_heat": null}, {"branch": 1, "at": "q = (2/5, 1/5, 1/5)", "equivalent_wavevectors": 24, "frequency_cm-1": 40, "speed_km_per_s": 2.3, "lifetime_ps": null, "percent_of_heat": null}, {"branch": 3, "at": "q = (2/5, 0, 0)", "equivalent_wavevectors": 6, "frequency_cm-1": 57, "speed_km_per_s": 3.5, "lifetime_ps": null, "percent_of_heat": null}, {"branch": 1, "at": "q = (2/5, 0, 0)", "equivalent_wavevectors": 6, "frequency_cm-1": 32, "speed_km_per_s": 2.4, "lifetime_ps": null, "percent_of_heat": null}, {"branch": 2, "at": "q = (2/5, 0, 0)", "equivalent_wavevectors": 6, "frequency_cm-1": 32, "speed_km_per_s": 2.4, "lifetime_ps": null, "percent_of_heat": null}], "heat_capacity_weighted_anharmonic_linewidth_percent_of_frequency": 4.4, "cubic_forces_at_classical_thermal_displacements_percent_of_harmonic": 15, "four_phonon_percent_of_heat_carrying_phonons_scattering": null, "tunnelling_percent_of_conductivity": null}, "ground_state": {"method": "r²SCAN", "program": "dft", "energy_above_hull_meV_per_atom": 0, "magnetic_order": "none"}, "notes_on_the_results": {"notes": ["The isotopes' scattering is by Tamura's formula, with each atom's density of modes from our own sum over 8,333 wavevectors, in place of phono3py's widths. The Boltzmann equation's time includes two further solutions that were made as checks.", "The bulk crystal's conductivity isn't settled, since in the relaxation-time approximation it changes by 30% between a coarser mesh of phonons and this one. That goes for the figures that rest on it too, and the value in grains and the shares of the heat are only rough.", "In a piezoelectric crystal single modes' lifetimes are sensitive to the dynamical quadrupoles, which are left out. So the listed modes have no lifetimes or shares of the heat, and only the speed is given for the carriers.", "The conductivity would be 5% higher without four-phonon scattering, and unchanged in the relaxation-time approximation.", "Our own correction for the longest sound waves, which phono3py's mesh samples poorly, gives 19% of the conductivity.", "The grains' walls are taken to scatter every phonon. The conductivity in grains includes 0.55 W/(m K) of tunnelling, which was calculated again with the walls' scattering added to the modes' widths.", "Tunnelling isn't calculated again for the mean values without four-phonon scattering and with one isotope of each element, but is held at 0.55 W/(m K).", "By the fitted force constants, the lowest optical mode at Γ is 71 cm⁻¹, with 70% of its kinetic energy on Sb (60% on Sb2 and 11% on Sb1) and 24% on Y; and the lowest mode of the waves that double the cell, at N, is 47 cm⁻¹, moving the atoms mostly across the wavevector, with 60% of its kinetic energy on Sb (41% on Sb2 and 19% on Sb1), 25% on Y and 15% on O. A mode can be low because its atoms are heavy, so these shares needn't show which atom is held most loosely.", "At 300 K its phonons are strongly damped. Heat then also shifts their frequencies, which is left out, and can change the value by a third or more.", "A separate calculation of its harmonic spectrum, by frozen waves, found no imaginary mode at its own wavevectors."]}, "run_times": {"this_property": ["Drawing of randomly displaced supercells: 3 s on 4 vCPUs (AMD EPYC).", "r²SCAN single point, 40 runs: from 13 s (120 atoms, 2 k-points) to 68 s (200 atoms, 4 k-points) on 16 vCPUs (AMD EPYC), summing to 22 min.", "r²SCAN DFPT permittivity and Born charges with their ground state (40 atoms, 3×3×3 k-mesh, further k-points of its own for the field's response): 21 s on 16 vCPUs (AMD EPYC).", "phono3py and FourPhonon, phonon Boltzmann transport with three-phonon scattering and randomly sampled four-phonon processes, after a fit of force constants to given forces (40 atoms, 125 three-phonon q-points): 3.8 min on 16 vCPUs (AMD EPYC).", "Together these used 7.1 vCPU-hours."]}}